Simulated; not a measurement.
{"formula": "SrCa3Ge2", "space_group": "Pmc2_1", "property": "point defect", "of": {"defect": "interstitial Ca"}, "method": {"name": "DD-RSH-CAM supercell at one k-point, with the atoms held where r²SCAN left them after a search in PBEsol, and corrected for its size", "program": "VASP 6.6.1, with our DFT code for the band gap and the permittivities, and pydefect 0.10.1 for the correction"}, "notes": ["Charges from +2 to 0 were calculated, in a supercell of 48 atoms whose images lie 12.0 Å apart. There, at one mean-value k-point, away from Γ, VASP relaxed six defect structures with PBEsol, and then, with r²SCAN, the best at each charge that the defect held. A relaxation stops, often at its first step in the second functional, once it is predicted to gain under 4 meV more in the first or 8 meV in the second, and that gain is counted. One that runs out of steps may have up to 50 meV left. The size correction (after Kumagai and Oba) uses a static permittivity of 23 to 26 by axis.", "Only its likeliest places were calculated, so a lower one may have been missed. Only the nearest neighbours are listed, so longer bonds may be left out.", "A shallow level's depth isn't the hybrid's own, since the model takes its mass and permittivity from the study in r²SCAN."], "caution": "Some of these results are doubtful; see the notes after them.", "values": {"host_band_gap_eV": 0.76, "stable_charges": [2, 1, 0], "further_charges_may_be_stable": true, "transition_levels": [{"charges": "+2/+1", "above_valence_band_eV": 0.73, "below_conduction_band_eV": 0.03, "kind": "shallow donor"}, {"charges": "+1/0", "above_valence_band_eV": 0.76, "below_conduction_band_eV": 0.0, "kind": "shallow donor"}]}, "structure": {"cell": {"a": 4.894, "b": 9.051, "c": 7.909}, "sites": [["Sr", "2a", 0, 0.071, 0], ["Ca", "2a", 0, 0.33, 0.3693], ["Ca", "2b", 0.5, 0.1798, 0.6684], ["Ca", "2b", 0.5, 0.4262, 0.0429], ["Ge", "2a", 0, 0.3563, 0.7557], ["Ge", "2b", 0.5, 0.1489, 0.2795]], "relaxed_in": "r²SCAN", "starting_structure": "a calculated one from the Alexandria database"}, "ground_state": {"method": "r²SCAN", "program": "our DFT code", "energy_above_hull_meV_per_atom": 6, "magnetic_order": "none"}, "notes_on_the_results": {"notes": ["VASP then ran DD-RSH-CAM on two of the defect's structures and on the perfect cell, with the atoms held. Those are the states that were stable in r²SCAN or might become so, and the hybrid hasn't tested any other charge. The valence-band top is the perfect cell's highest level, moved by r²SCAN's step from its k-point to the true top, and the gap of 0.8 eV is DD-RSH-CAM's by our DFT code. DD-RSH-CAM's share of exact exchange falls from 100% at short range to 8% at long range, which is the inverse of the crystal's electronic permittivity, and is half way between at 0.4 Å.", "As the Fermi level rises through the gap, the defect's charge goes from +2 to +1, then 0. (+2/+1) is shallow: no deeper state of its electron was found, and a hydrogen-like model with a calculated band mass of 0.28 free-electron masses binds it by roughly 0.025 eV. (+1/0) is shallow: no deeper state of its electron was found, and a hydrogen-like model with a calculated band mass of 0.28 free-electron masses binds it by under 0.01 eV. No negative state was found to be stable in the gap.", "Counting from the valence-band top, the study from r²SCAN's energies, in HSE06's gap of 0.8 eV, has (+2/+1) shallow, about 0.025 eV from the conduction-band bottom by a hydrogen-like model; (+1/0) shallow, under 0.01 eV from the conduction-band bottom by a hydrogen-like model.", "At a charge of +2, it has 3 Ca at 2.81 to 3.16 Å, 4 Ge at 2.83 to 3.14 Å and 1 Sr at 3.07 Å.", "In DD-RSH-CAM some of the charge is in a band at a charge of +1, so that state is left out.", "No run was made at a negative charge, since the search stops where PBEsol shows no level of the defect's own for more electrons, so such a state isn't ruled out.", "These further numbers aren't settled. A state at a charge of +1 isn't counted, since some of the charge is in a band. If it is counted, then by DD-RSH-CAM's own states, at +2 and +1, (+2/+1) lies 0.11 eV inside the conduction band. The energy of so spread an electron depends on the cell. At its one k-point, the perfect crystal's lowest empty level lies 0.53 eV above the conduction-band bottom, and the electron gains up to 0.13 eV by exchange with itself.", "The remaining notes are on the crystal's structure and ground state.", "At its size, the gap in r²SCAN is typically 20 to 40% too narrow, by our tests, and can be under half the real one."], "on_the_method": {"known_error": "This sort of defect wasn't checked systematically, but donors' levels deeper than 0.1 eV were 0.4 eV from measured ones on average, and anion vacancies' 0.2 eV."}}, "run_times": {"this_property": ["Our DFT code, r²SCAN DFPT permittivity and Born charges with their ground state (12 atoms, 108 k-points, further k-points of its own for the field's response): 61 s on 16 vCPUs (AMD EPYC).", "Our DFT code, RPA@r²SCAN dielectric matrix at one q-point with its ground state (12 atoms, 2 k-points, 1,461 empty bands, 150 eV screening cutoff): 60 s on 16 vCPUs (Intel Xeon).", "Our DFT code, DD-RSH-CAM single point (12 atoms, 54 k-points): 2.1 min on 16 vCPUs (AMD EPYC).", "Our DFT code, DD-RSH-CAM's screened stand-in single point with band energies (12 atoms, 54 k-points, bands at 2 k-points): 2.1 min on 16 vCPUs (AMD EPYC).", "Our DFT code, r²SCAN single point (12 atoms, 45 k-points): 31 s on 4 vCPUs (Intel Xeon).", "Our DFT code, HSE06 single point with band energies (12 atoms, 54 k-points, bands at 2 k-points): 3.1 min on 16 vCPUs (AMD EPYC).", "Our DFT code, r²SCAN single point with band energies (12 atoms, 72 k-points, bands at 4 k-points): 28 s on 4 vCPUs (Intel Xeon).", "Our DFT code, r²SCAN DFPT Γ-point phonons, permittivity and Born charges with their ground state (12 atoms, 108 k-points, further k-points of its own for the field's response): 2.1 min on 16 vCPUs (AMD EPYC).", "pydefect, finite-size charge corrections, 7 runs: 2 to 3 s each on 4 vCPUs (AMD EPYC), summing to 17 s.", "Its runs, timed or not, include those on the perfect crystal, and the semilocal search for the defect's structures."]}}